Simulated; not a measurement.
{"material": "amorphous Si₈₂Al₁₀Ba₈ oxynitride with 69% N", "family": "silicate glasses and oxynitrides", "design": {"base": "Si", "second": "Ba", "second_percent": 8, "third": "Al", "third_percent": 10, "fourth": null, "fourth_percent": 0, "nitrogen": 69}, "nominal_atomic_percent": {"Al": 4.18, "Ba": 3.35, "N": 40.13, "O": 18.03, "Si": 34.3}, "method": "One cell of this glass, which learned potentials quenched from the melt and DFT then relaxed. One cell's values scatter about the glass's. Springs kept the hot anions from pairing. So fast a quench leaves more disorder than a real glass has, and the composition may really crystallise or unmix. VASP then calculated the cells in r²SCAN+rVV10 at one k-point, without spin. A cell counts as relaxed if no force is over 0.15 eV/Å. A learned potential proposes how the ions follow a strain or a field, and directions in which it slides are pinned. That can leave one cell's modulus a fifth too high. The moduli are Voigt's averages, an upper bound. Neighbours are counted within 1.32 times the cation's usual distance to its three nearest anions, and their means are over the cations. The mean bond length averages each kind of bond's median. The formation energy is from the elements' crystals and molecules, whose runs had their own cutoff and k-meshes, with no correction. The electrons' responses are plain r²SCAN's. The spectrum is of independent electrons on a finer mesh, with the empty bands raised by HSE06's shift. Tauc's line is fitted where α is 30,000 to 200,000 per cm, and no gap is given where it ends well below the cells' lowest transitions. The index is at 633 nm, from ε∞ in a finite field, with that spectrum's dispersion.", "check_against_measurements": {"summary": "Against measurements on dense films and bulk glasses of oxides and oxynitrides, this method's mean error, and its root-mean-square error in a change, were: density 1% low and 5% (45 cases); Young's modulus 18% low and 21% (29 cases); index 1% high and 3% (34 cases); dielectric constant κ 3% low and 37% (76 cases); Tauc gap 13% low and 23% (31 cases, and 1 with no value). Over amorphous materials of all sorts, they were 1% high and 2% for 50 bond lengths, and 1% high and 13% for 53 coordination numbers. No formation energy or thermal conductivity was compared.", "properties": {"density": {"bar": "met", "least_change_taken_as_resolved": "12%"}, "Young's modulus": {"bar": "missed, with an error in a change of 21% (23% among films), against a bar of 11% and 64% for predicting no change", "least_change_taken_as_resolved": "26%"}, "refractive index": {"bar": "missed, with an error in a change of 4.1% among films, against a bar of 3.5% and 19% for predicting no change", "least_change_taken_as_resolved": "7%"}, "dielectric constant κ": {"bar": "missed, with an error in a change of 37% (45% among films), against a bar of 15% and 90% for predicting no change", "least_change_taken_as_resolved": "45%"}, "Tauc gap": {"bar": "missed, with an error in a change of 23%, against a bar of 9% and 39% for predicting no change", "least_change_taken_as_resolved": "26%"}, "mean bond length": {"bar": "missed, with an error in a change of 2.7% among films, against a bar of 2% and 22% for predicting no change", "least_change_taken_as_resolved": "4%"}, "mean coordination number": {"bar": "missed, with an error in a change of 13% (15% among films), against a bar of 10% and 69% for predicting no change", "least_change_taken_as_resolved": "17%"}}}, "atoms_in_the_cell": {"Al": 4, "Ba": 3, "N": 40, "O": 17, "Si": 34}, "density_g_per_cm3": 3.386, "youngs_modulus_gpa": 198.416, "mean_coordination": 4.463, "mean_bond_length_angstrom": 1.932, "formation_energy_ev_per_atom": -1.673, "bulk_modulus_gpa": 125.429, "shear_modulus_gpa": 80.243, "failures": [], "structure_from_the_learned_potential": {"cubic_cell_side_angstrom": 10.441, "positions_angstrom": {"Al": [[0.669, 0.414, 8.984], [7.139, 6.151, 1.983], [2.31, 3.417, 2.621], [5.149, 1.339, 8.633]], "Ba": [[5.463, 4.241, 10.032], [5.415, 0.325, 5.237], [9.695, 9.855, 2.339]], "N": [[1.551, 7.578, 4.422], [1.569, 7.428, 9.192], [7.044, 6.558, 5.376], [9.342, 8.439, 5.259], [5.107, 3.55, 5.204], [0.296, 6.806, 6.907], [6.301, 2.559, 2.721], [0.196, 9.574, 7.68], [5.895, 4.846, 7.207], [2.237, 1.923, 3.702], [9.343, 4.347, 7.329], [3.394, 9.933, 4.138], [6.204, 9.934, 1.801], [8.855, 4.338, 2.199], [9.622, 6.127, 4.257], [7.984, 6.775, 8.019], [6.336, 1.971, 7.29], [10.408, 6.021, 1.253], [4.071, 1.176, 1.573], [9.789, 3.471, 10.139], [1.456, 4.934, 3.362], [7.684, 5.834, 0.241], [1.98, 2.793, 0.841], [0.827, 10.271, 5.058], [3.636, 2.276, 9.017], [6.494, 8.444, 9.661], [4.02, 6.175, 5.221], [0.951, 2.379, 8.516], [3.663, 5.934, 0.071], [7.923, 1.759, 1.115], [5.707, 7.397, 1.5], [8.764, 0.759, 6.034], [8.714, 1.771, 8.603], [7.832, 7.716, 2.916], [5.476, 7.757, 7.136], [6.034, 5.343, 3.214], [2.614, 8.52, 6.638], [3.474, 5.994, 7.685], [2.242, 0.176, 9.902], [3.793, 8.683, 0.636]], "O": [[7.833, 3.206, 5.45], [1.713, 4.707, 9.256], [8.949, 1.948, 3.556], [7.316, 9.874, 7.605], [5.857, 1.396, 10.224], [2.421, 1.346, 6.519], [9.932, 5.934, 9.408], [3.953, 3.932, 2.661], [0.992, 8.403, 0.93], [1.874, 10.265, 2.023], [4.852, 10.138, 8.151], [10.083, 0.614, 10.439], [2.974, 3.732, 6.793], [3.371, 6.848, 2.677], [9.199, 8.095, 10.232], [5.467, 8.129, 4.056], [0.226, 2.504, 5.436]], "Si": [[6.008, 9.029, 8.136], [4.185, 4.776, 6.466], [2.528, 2.48, 7.704], [3.0, 0.605, 2.909], [6.657, 6.435, 7.016], [3.996, 7.045, 1.212], [8.043, 2.792, 2.447], [7.771, 0.992, 7.432], [6.426, 3.412, 6.297], [9.533, 5.913, 7.791], [9.747, 3.127, 8.292], [6.326, 8.484, 2.717], [8.989, 1.787, 10.308], [7.857, 7.292, 9.682], [10.262, 5.354, 2.86], [8.324, 7.257, 4.48], [3.024, 1.567, 0.156], [9.222, 5.019, 0.48], [0.12, 7.145, 5.25], [5.5, 8.86, 0.544], [9.092, 2.203, 5.16], [5.916, 1.261, 1.437], [2.471, 6.247, 3.843], [0.238, 7.244, 10.433], [1.19, 8.13, 7.674], [1.135, 3.42, 10.006], [2.252, 9.42, 0.644], [5.604, 6.481, 4.402], [2.196, 9.138, 4.989], [5.309, 3.794, 3.488], [1.487, 1.455, 5.136], [9.919, 9.854, 6.098], [2.658, 6.054, 9.183], [3.831, 7.323, 6.738]]}}, "structure_relaxed_by_dft": {"cubic_cell_side_angstrom": 10.42, "positions_angstrom": {"Al": [[0.683, 0.407, 8.966], [7.142, 6.132, 1.98], [2.311, 3.417, 2.615], [5.122, 1.315, 8.602]], "Ba": [[5.456, 4.197, 10.096], [5.449, 0.38, 5.15], [9.686, 9.824, 2.354]], "N": [[1.548, 7.576, 4.4], [1.57, 7.428, 9.188], [7.024, 6.53, 5.368], [9.32, 8.419, 5.258], [5.087, 3.557, 5.189], [0.304, 6.792, 6.903], [6.292, 2.545, 2.726], [0.189, 9.563, 7.666], [5.865, 4.838, 7.203], [2.244, 1.93, 3.7], [9.291, 4.337, 7.315], [3.398, 9.916, 4.128], [6.213, 9.912, 1.815], [8.839, 4.334, 2.193], [9.607, 6.107, 4.258], [7.974, 6.775, 8.0], [6.304, 1.964, 7.262], [10.398, 6.004, 1.253], [4.08, 1.177, 1.568], [9.758, 3.459, 10.121], [1.46, 4.927, 3.362], [7.665, 5.825, 0.238], [1.966, 2.783, 0.848], [0.82, 10.261, 5.043], [3.63, 2.283, 9.007], [6.479, 8.436, 9.631], [3.997, 6.167, 5.203], [0.945, 2.37, 8.495], [3.666, 5.913, 0.067], [7.894, 1.759, 1.113], [5.704, 7.384, 1.483], [8.741, 0.765, 6.015], [8.667, 1.777, 8.589], [7.826, 7.688, 2.92], [5.455, 7.728, 7.122], [6.027, 5.332, 3.195], [2.601, 8.51, 6.622], [3.44, 5.981, 7.657], [2.248, 0.173, 9.88], [3.787, 8.668, 0.642]], "O": [[7.806, 3.207, 5.429], [1.702, 4.701, 9.244], [8.954, 1.944, 3.544], [7.279, 9.856, 7.557], [5.855, 1.305, 10.184], [2.434, 1.337, 6.504], [9.914, 5.928, 9.397], [3.955, 3.918, 2.632], [0.992, 8.384, 0.952], [1.864, 10.264, 2.014], [4.804, 10.103, 8.119], [10.058, 0.596, 10.408], [2.956, 3.721, 6.77], [3.39, 6.821, 2.677], [9.18, 8.09, 10.221], [5.469, 8.123, 4.051], [0.233, 2.509, 5.446]], "Si": [[5.977, 9.011, 8.105], [4.165, 4.772, 6.453], [2.526, 2.472, 7.692], [2.999, 0.61, 2.901], [6.639, 6.413, 7.011], [3.996, 7.031, 1.207], [8.03, 2.789, 2.448], [7.741, 0.995, 7.408], [6.401, 3.416, 6.292], [9.512, 5.903, 7.775], [9.718, 3.124, 8.277], [6.324, 8.449, 2.703], [8.963, 1.768, 10.286], [7.835, 7.289, 9.659], [10.25, 5.341, 2.862], [8.308, 7.23, 4.485], [3.023, 1.561, 0.16], [9.203, 5.014, 0.475], [0.13, 7.123, 5.245], [5.492, 8.858, 0.538], [9.078, 2.212, 5.152], [5.932, 1.241, 1.432], [2.473, 6.239, 3.842], [0.239, 7.233, 10.42], [1.19, 8.125, 7.667], [1.125, 3.415, 9.992], [2.25, 9.4, 0.643], [5.587, 6.465, 4.389], [2.196, 9.13, 4.979], [5.304, 3.79, 3.477], [1.491, 1.46, 5.128], [9.895, 9.84, 6.088], [2.653, 6.045, 9.166], [3.815, 7.316, 6.727]]}}, "run_times": ["melt and quench on the learned potential PET-MAD-S 1.6 (with VASP's single points, to correct its pressure), 6 runs (98 to 103 atoms): 3,050 to 6,677 s each on 4 vCPUs (AMD EPYC, Intel Xeon).", "r²SCAN+rVV10 relaxation in VASP, 6 runs (98 to 103 atoms): 226 to 861 s each on 16 vCPUs (AMD EPYC, Intel Xeon).", "r²SCAN response to a field in VASP, 4 runs (98 to 101 atoms): 747 to 1,292 s each on 16 vCPUs (AMD EPYC, Intel Xeon).", "r²SCAN+rVV10 force constants in VASP, 4 runs (98 to 101 atoms): 564 to 729 s each on 16 vCPUs (AMD EPYC).", "r²SCAN+rVV10 elastic constants in VASP, 6 runs (98 to 103 atoms): 491 to 1,199 s each on 16 vCPUs (AMD EPYC, Intel Xeon).", "HSE06 levels in VASP, 4 runs (98 to 101 atoms): 118 to 219 s each on 16 vCPUs (AMD EPYC).", "r²SCAN optical spectrum in VASP, 4 runs (98 to 101 atoms): 567 to 620 s each on 16 vCPUs (AMD EPYC)."]}